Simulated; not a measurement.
{"formula": "Rb2PdP2", "space_group": "Cmcm", "property": "relaxed structure and formation energy", "method": {"name": "r²SCAN+rVV10", "program": "dft"}, "notes": ["A learned potential took the relaxation's first steps, and DFT finished it. No distortion of lower symmetry was looked for, except any that an order of spins or orbitals brings, so the crystal may be unstable against one.", "The hull is built from a list of measured and predicted phases of these elements, in the same method. Most of those were relaxed by a learned potential and then loosely by DFT, which in a few left the potential's cell as it was.", "In our tests the cohesive energies of 22 transition metals missed by 0.4 eV per atom on average, and a compound carries its elements' errors in proportion.", "A label such as Rb1 counts that element's sites, in the structure's order.", "The formation energy is relative to bcc Rb, fcc Pd (ferromagnetic in r²SCAN+rVV10, unlike the real metal; the moments lower that metal by about 10 meV per Pd atom) and black P (measured enthalpies usually start from red P or else from white P, which lies higher).", "Our list of phases has no other structure of this formula, so none was compared.", "The relaxed crystal is itself among the listed phases, one from the Materials Project.", "The gap in r²SCAN+rVV10 is typically 20 to 30% too narrow, by our tests."], "structure": {"cell": {"a": 6.526, "b": 14.4, "c": 5.987}, "sites": [["Rb", "4c", 0, 0.2113, 0.25], ["Rb", "4c", 0, 0.5826, 0.25], ["Pd", "4a", 0, 0, 0], ["P", "8g", 0.1662, 0.8929, 0.25]], "relaxed_in": "r²SCAN+rVV10", "before_relaxation": {"source": "a calculated one from the Materials Project", "space_group": "Cmcm", "cell": {"a": 6.601, "b": 14.557, "c": 6.04}, "sites": [["Rb", "4c", 0, 0.2124, 0.25], ["Rb", "4c", 0, 0.5796, 0.25], ["Pd", "4a", 0, 0, 0], ["P", "8g", 0.1635, 0.8944, 0.25]]}}, "values": {"formation_energy_eV_per_atom": -0.622, "energy_above_hull_meV_per_atom": 0, "cohesive_energy_eV_per_atom": 3.26, "band_gap_eV": 1.15, "gap_is_direct": false, "least_direct_gap_eV": 1.28, "density_g_per_cm3": 4.01, "volume_Å3_per_atom": 28.13, "magnetic_order": "none", "dimensions_of_bonding": 3, "is_polar": false, "nearest_neighbours_Å": {"P–P": 2.17, "Pd–P": 2.41, "Rb–Pd": 3.39, "Rb–P": 3.4}, "neighbours": {"Rb1": "2 Pd at 3.39 Å, 6 P (2 at 3.40 and 4 at 3.52 Å) and 4 Rb (2 at 3.75 and 2 at 4.22 Å)", "Rb2": "6 P (2 at 3.49 and 4 at 3.72 Å), 6 Rb (2 at 3.75, 2 at 3.82 and 2 at 4.22 Å) and 4 Pd at 3.78 Å", "Pd": "4 P at 2.41 Å, 2 Pd at 2.99 Å and 2 Rb at 3.39 Å", "P": "1 P at 2.17 Å, 2 Pd at 2.41 Å and 6 Rb at 3.40 to 3.72 Å"}, "lowest_mixture_of_other_formulas": [{"formula": "Rb5P4", "space_group": "C2/m", "share_of_atoms": 0.514, "formation_energy_eV_per_atom": -0.521, "structure_is_by_analogy": true}, {"formula": "RbPd2P2", "space_group": "C2/m", "share_of_atoms": 0.286, "formation_energy_eV_per_atom": -0.554, "structure_is_from": "Alexandria"}, {"formula": "Rb2Pd3P2", "space_group": "P1", "share_of_atoms": 0.2, "formation_energy_eV_per_atom": -0.518, "structure_is_by_analogy": true}], "energy_above_that_mixture_meV_per_atom": -92}, "notes_on_the_results": {"notes": ["Through its 4 P, Pd shares edges with 2 Pd. That count leaves out Rb.", "No moments survive from a start with parallel spins.", "The band gap is indirect, from Γ to a point near k = (0.58, 0, 0.33). The least direct gap lies at the zone-boundary point k = (0.5, 0.5, 0). Here k is in the reciprocal axes of the conventional cell."], "on_the_method": {"known_error": "On compounds with a large volume per atom in our tests, it missed measured formation enthalpies by 0.06 eV per atom and volumes by 1.7% on average. Its competing phases and elements may have used any of our builds. Put on one zero, their energies agreed within 0.13 meV per atom in nine of ten, but about one magnetic run in fifty ended in another state."}}, "run_times": {"relaxation_and_ground_state": ["r²SCAN+rVV10 single point, 2 runs (10 atoms): 13 s (36 k-points, spin-polarised) and 14 s (160 k-points) on 4 vCPUs (AMD EPYC).", "r²SCAN+rVV10 relaxation (10 atoms, 36 k-points, 5 steps): 14 s on 4 vCPUs (AMD EPYC).", "r²SCAN+rVV10 single point with band energies (10 atoms, 36 k-points, bands at 64 k-points): 8 s on 16 vCPUs (AMD EPYC).", "r²SCAN+rVV10 single point with band energies, 3 runs (10 atoms, 36 k-points): from 10 s (bands at 25 k-points) to 12 s (bands at 26 k-points) on 4 vCPUs (AMD EPYC), summing to 32 s.", "Together these used 7.0 vCPU-minutes."]}}